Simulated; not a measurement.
{"formula": "NH4Fe(HCO2)Cl2", "space_group": "C2/c", "property": "lattice thermal conductivity", "of": {"temperature_K": 300}, "method": {"name": "the phonons' Boltzmann equation by relaxation times, with three-phonon and isotope scattering but none by spins, and wave-like tunnelling between branches, on forces from r²SCAN+U+rVV10", "program": "The DFT code and phono3py 4.13, with our own scripts for the force constants", "known_error": "In our tests near 300 K, some in PBEsol, crystals that were too anharmonic for this method or had imaginary modes came out at 0.3 to 4 times the measured value."}, "notes": ["The forces are those of the ferromagnetic state that was calculated, at 0 K. Heat that the spins carry is left out, and so is their scattering of phonons. That scattering would lower the lattice's part, above all where the spins are disordered. In our test at 300 K, MnF₂, MnO and MnTe, and NiO and Fe₂O₃ with a U, came out at 0.7 to 1.4 times their measured conductivities, but Cr₂O₃ at 3.4 times.", "Hydrogen's zero-point motion is large, and its effect on the force constants is left out.", "The remaining notes are on the crystal's structure and ground state.", "In our tests on oxides, the gap in r²SCAN with a U missed measured ones by 0.5 eV on average, and was about as often too wide as too narrow.", "r²SCAN+U+rVV10 can choose the wrong magnetic order, or give one to a crystal that really has none."], "caution": "Some of these results are doubtful; see the notes after them.", "structure": {"cell": {"a": 7.842, "b": 11.04, "c": 6.912, "beta": 108.2}, "sites": [["N", "4e", 0, 0.3291, 0.25], ["H", "4e", 0, 0.6693, 0.25], ["H", "8f", 0.0182, 0.2757, 0.3779], ["H", "8f", 0.1089, 0.3843, 0.2675], ["Fe", "4a", 0, 0, 0], ["C", "4e", 0, 0.7686, 0.25], ["O", "8f", 0.0071, 0.1799, 0.59], ["Cl", "8f", 0.2326, 0.0466, 0.3324]], "relaxed_in": "r²SCAN+U+rVV10 (U = 2.5 eV on Fe)", "starting_structure": "a measured one from the Crystallography Open Database"}, "values": {"conductivity_W_per_m_K": null}, "ground_state": {"method": "r²SCAN+U+rVV10", "program": "dft", "energy_above_hull_meV_per_atom": 47, "magnetic_order": "ferromagnetic", "kind_of_order_is_decided_in_this_method": false}, "notes_on_the_results": {"notes": ["The conductivity isn't settled, since the fitted force constants give imaginary phonons, among them one of 14i cm⁻¹ at Γ, with 50% of its kinetic energy on Cl, 29% on O and 11% on C, so the crystal may be unstable at 0 K in this method, though the error from the fit or the k-points can be as large in a soft mode.", "With the imaginary modes simply left out, phono3py gives 1.6 W/(m K) at 300 K, as a mean over directions, with principal values from 0.88 to 2.5. That is by relaxation times and tunnelling, and without four-phonon scattering. It may be far off, and counts as no value. In our test in DFT, five real crystals with modes of up to 110i cm⁻¹ came out at 0.3 to 1.9 times their measured conductivities.", "Its harmonic spectrum, by frozen waves, leaves it unsettled whether any mode is imaginary. The lowest came out at 16i cm⁻¹ at Γ.", "The remaining notes are on the crystal's structure and ground state.", "The magnetic order is undecided, since the lowest states are too close to rank with confidence."]}, "run_times": {"this_property": ["Drawing of randomly displaced supercells: 3 s on 4 vCPUs (Intel Xeon).", "r²SCAN+U+rVV10 single point, 74 runs (spin-polarised): from 20 s (72 atoms, 4 k-points) to 1.8 min (120 atoms, 2×2×2 k-mesh) on 16 vCPUs, summing to 55 min.", "PBEsol+U single point, 4 runs (24 atoms, spin-polarised): from 10 s (24 k-points, light settings) to 21 s (36 k-points) on 4 vCPUs (AMD EPYC), summing to 59 s.", "PBEsol+U search for the lowest filling of the orbitals, 2 runs (24 atoms, 12 k-points, spin-polarised, light settings): 13 to 42 s each on 4 vCPUs (AMD EPYC).", "PBEsol+U relaxation, 3 runs (24 atoms, spin-polarised): from 10 s (36 k-points, 2 steps) to 23 s (36 k-points, 10 steps) on 16 vCPUs (AMD EPYC), summing to 52 s.", "PBEsol+U single point with band energies, 2 runs (24 atoms, 144 k-points, spin-polarised): 16 s (bands at 35 k-points) and 21 s (bands at 92 k-points) on 16 vCPUs.", "PBEsol+U DFPT permittivity and Born charges with their ground state (24 atoms, 60 k-points, further k-points of its own for the field's response, spin-polarised): 96 s on 16 vCPUs (AMD EPYC).", "phono3py, harmonic phonons, after a fit of force constants to given forces (24 atoms, 210 q-points): 3.0 min on 16 vCPUs (AMD EPYC).", "phono3py, phonon Boltzmann transport by relaxation times with three-phonon scattering, after a fit of force constants to given forces (24 atoms, 210 q-points): 4.6 min on 16 vCPUs (AMD EPYC).", "Together these used 18 vCPU-hours."]}}